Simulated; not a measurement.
{"formula": "Ti4IrZn3", "space_group": "P4/mmm", "property": "electric field gradients and quadrupole couplings", "method": {"name": "r²SCAN", "program": "dft", "known_error": "In our tests on 74 crystals, none a known magnet or with a U, 83 quadrupole couplings lay typically 10% from the measured ones, but small ones can be far off, and in four salts with nearly degenerate d orbitals Fe's Mössbauer splittings were mostly 1.6 to 3 times too large."}, "notes": ["Spin–orbit coupling is left out, which can move the gradients at and beside Ir. In our tests it moved some heavy elements' by next to nothing, and Bi's in Bi₂Se₃ by over half.", "The gradients are those of the magnetic state, whose order, uneven filling of the orbitals or slight distortion can give a site a gradient or an asymmetry that the structure's symmetry forbids."], "caution": "Some of these results are doubtful; see the notes after them.", "structure": {"cell": {"a": 4.381, "c": 6.313}, "sites": [["Ti", "4i", 0, 0.5, 0.2474], ["Ir", "1a", 0, 0, 0], ["Zn", "1b", 0, 0, 0.5], ["Zn", "1c", 0.5, 0.5, 0], ["Zn", "1d", 0.5, 0.5, 0.5]], "relaxed_in": "r²SCAN", "starting_structure": "a calculated one from the Alexandria database"}, "values": {"sites": null}, "ground_state": {"method": "r²SCAN", "program": "dft", "energy_above_hull_meV_per_atom": 60, "magnetic_order": "antiferromagnetic", "kind_of_order_is_decided_in_this_method": false}, "notes_on_the_results": {"notes": ["The gradients are for atoms at rest. Vzz is the tensor's principal value of largest size, in 10²¹ V/m², and η its asymmetry. C_Q is the size of eQVzz/h, for ¹⁹¹Ir, which has spin 3/2 and Q = +816 mb (Stone, IAEA, INDC(NDS)-0833, 2021). A site's number counts its element's sites in the structure's order. None is given as a value, since a gradient at Ir didn't settle.", "The gradient at Ir didn't settle, since its Vzz of about −0.37 changes by 0.10 on a coarser mesh of k-points.", "Vzz at other sites: Ti −2.02, Zn1 +2.43, Zn2 −2.04, Zn3 +0.33.", "At another element's site that isn't called unsure, a coarser mesh of k-points may change the gradient by up to a quarter, or by 0.04 × 10²¹ V/m² where it is small.", "The remaining notes are on the crystal's structure and ground state.", "The magnetic order is undecided, since the lowest states are too close to rank with confidence. Only some starts reach its moments, and DFT often gives such a metal moments that the real one lacks, so this one's may not be real."]}, "run_times": {"this_property": ["r²SCAN single point with electric field gradients, 2 runs (16 atoms, spin-polarised, 800 eV cutoff): 72 s (384 k-points) and 91 s (768 k-points) on 16 vCPUs (AMD EPYC)."]}}